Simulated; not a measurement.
{"material": "Ti₅Sn₃ on BeTe(001)", "family": "metallic compounds on III–V and II–VI semiconductors", "design": {"semiconductor": "BeTe", "face": "(001)", "contact": "Ti5Sn3"}, "name": "Ti₅Sn₃ on BeTe(001)", "semiconductor": "BeTe", "semiconductor_face": "(001)", "contact": "Ti5Sn3", "contact_structure": "relaxed from COD 1541129", "contact_space_group": "P6_3/mcm", "spin": "none, so any magnetic order is left out", "terminating_element": null, "segregated_element": null, "method": "Periodic cells of alternating semiconductor and contact, each with two interfaces and its own orientation of the contact, which takes the strain. The learned potential PET-MAD chose each cell's endings and arrangement. Our DFT code then relaxed all but the semiconductor's middle in r²SCAN (PAW, 480 eV). A barrier joins r²SCAN's Fermi level to the bulk's HSE06 band edges through the electrostatic potential in that middle, with spin–orbit coupling in the valence edge. It and the interface energy are means of the cell's two interfaces. The interface energy is against the bulk semiconductor and the strained contact, whose strain energy is the learned potential's, at the chemical potentials given, and against the pure element for any added atoms. A relaxation has settled once its forces are under 0.12 eV/Å and the next step promises under 0.03 eV, or once they are under 0.35 eV/Å and two steps have gained under 0.03 eV.", "check_against_measurements": {"summary": "This method failed its comparison with measurements on such contacts. Against 47 published barriers of cleanly laid contacts on III–V crystals, nearly all pure metals and two on an antimony-covered face, it was 0.30 eV off (root mean square), and 0.19 eV too low on average. The difference between two contacts on one crystal was 0.22 eV off, which is worse than the 0.17 eV of predicting none, though the difference between two semiconductors under one metal did beat that. These compounds, the ordered alloys and interface energies are unchecked. So these values are this method's, and aren't known to be a real contact's.", "properties": {}}, "notes": ["with one cell, the barrier is that of the arrangement found, and another search could give a different one", "every interface is clean and at 0 K; the search lets the outer 3 to 4 Å of each crystal mix, which for a reactive metal can take up most or all of the contact, as that may be only 11 Å thick", "the search is short and can miss the lowest arrangement, and the barriers have no image lowering or band bending", "the k-mesh is shifted to leave out the zone's centre, so states at a band's very edge aren't sampled; a negative barrier means that the Fermi level lies in the band, and its size is rough", "VASP supplied the band edges' small steps from the k-mesh to the true extrema, and the spin–orbit shift", "the comparison with measurements above has no II–VI crystal; in a separate one, electron barriers on ZnS, ZnTe and CdTe were nearly 0.4 eV too low"], "caution": "Some of these results are doubtful; see the notes after them.", "electron_barrier_eV": 1.22, "hole_barrier_eV": 1.19, "hse06_band_gap_eV": 2.41, "interface_energy_J_per_m2": 0.51, "values_are": "means over the cells", "cells_without_a_result": 0, "barrier_standard_error_eV": 0.14, "barrier_standard_error_is": "from the 0.14 eV by which such a contact's cells usually scatter", "chemical_potentials_against_the_elements_eV": {"Be": -0.47, "Te": -0.47, "Ti": -0.36, "Sn": -0.59}, "cells": [{"contact_face": "(10-10)", "contact_strains_percent": [5.6, 4.3], "area_angstrom2": 96.1, "formula": "Be48Sn32Te54Ti57", "electron_barrier_eV": 1.22, "hole_barrier_eV": 1.19, "interface_energy_J_per_m2": 0.51, "rough_electron_barriers_at_the_semiconductors_upper_and_lower_faces_from_the_field_in_its_middle_eV": [1.29, 1.15], "k_mesh": [6, 2, 1], "largest_force_eV_per_angstrom": 0.074, "relaxation_settled": true, "thickest_mixed_layer_angstrom": 0.0, "contact_atoms": 89, "contact_atoms_over_3.6_angstrom_from_the_semiconductors": 67, "structure_from_the_learned_potential": {"lattice_angstrom": [[4.002, 4.002, 0.0], [-12.007, 12.007, 0.0], [3.202, -6.851, 43.144]], "species": ["Ti", "Ti", "Ti", "Ti", "Sn", "Sn", "Sn", "Sn", "Sn", "Sn", "Sn", "Sn", "Ti", "Ti", "Ti", "Ti", "Ti", "Ti", "Ti", "Ti", "Te", "Te", "Te", "Te", "Te", "Te", "Be", "Be", "Be", "Be", "Be", "Be", "Te", "Te", "Te", "Te", "Te", "Te", "Be", "Be", "Be", "Be", "Be", "Be", "Te", "Te", "Te", "Te", "Te", "Te", "Be", "Be", "Be", "Be", "Be", "Be", "Te", "Te", "Te", "Te", "Te", "Te", "Be", "Be", "Be", "Be", "Be", "Be", "Te", "Te", "Te", "Te", "Te", "Te", "Be", "Be", "Be", "Be", "Be", "Be", "Te", "Te", "Te", "Te", "Te", "Te", "Be", "Be", "Be", "Be", "Be", "Be", "Te", "Te", "Te", "Te", "Te", "Te", "Be", "Be", "Be", "Be", "Be", "Be", "Te", "Te", "Te", "Te", "Te", "Te", "Be", "Be", "Be", "Be", "Be", "Te", "Te", "Te", "Te", "Te", "Te", "Ti", "Be", "Ti", "Ti", "Ti", "Ti", "Ti", "Ti", "Ti", "Ti", "Sn", "Sn", "Sn", "Sn", "Sn", "Sn", "Sn", "Sn", "Ti", "Ti", "Ti", "Ti", "Ti", "Ti", "Ti", "Ti", "Sn", "Sn", "Ti", "Ti", "Ti", "Ti", "Sn", "Sn", "Ti", "Ti", "Ti", "Ti", "Ti", "Ti", "Ti", "Ti", "Sn", "Sn", "Sn", "Sn", "Sn", "Sn", "Sn", "Sn", "Ti", "Ti", "Ti", "Ti", "Ti", "Ti", "Ti", "Ti", "Sn", "Sn", "Ti", "Ti", "Ti", "Ti", "Sn", "Sn", "Ti", "Ti", "Ti", "Ti"], "cartesian_positions_angstrom": [[0.01, 6.006, -15.952], [-7.993, 10.013, -15.984], [-1.991, 4.004, -15.893], [-5.994, 12.017, -15.865], [-5.107, 9.233, -15.666], [-6.87, 14.806, -15.664], [0.714, 3.017, -15.623], [-4.693, 4.994, -15.628], [-7.626, 7.877, -14.18], [-2.123, 6.355, -14.125], [-8.357, 12.144, -14.173], [2.14, 5.656, -14.124], [-9.099, 14.851, -13.88], [-2.877, 9.17, -13.871], [0.841, 0.8, -13.634], [-4.82, 7.217, -13.641], [-6.199, 10.389, -13.34], [-5.79, 13.64, -13.34], [-0.332, 4.211, -13.31], [-3.652, 3.792, -13.314], [-4.215, 9.409, -11.477], [-7.785, 14.621, -11.477], [0.202, 2.296, -11.33], [-4.208, 5.712, -11.342], [0.003, 6.005, -11.203], [-8.001, 9.969, -11.221], [-1.902, 2.04, -9.918], [2.148, 2.182, -9.916], [-2.146, 9.828, -9.916], [-2.1, 5.965, -9.921], [-9.98, 10.142, -9.883], [-6.021, 9.877, -9.878], [-6.0, 12.01, -8.577], [-9.93, 12.14, -8.509], [-6.068, 7.875, -8.508], [-2.0, 4.003, -8.487], [-2.09, 7.918, -8.462], [2.094, 4.088, -8.458], [-4.043, 11.996, -7.082], [-0.025, 7.981, -7.08], [0.026, 4.028, -7.08], [-7.956, 12.023, -7.081], [-11.931, 12.063, -7.054], [-4.072, 7.95, -7.051], [-8.004, 10.007, -5.685], [-7.976, 14.028, -5.678], [-4.017, 5.968, -5.657], [-4.029, 9.987, -5.678], [0.017, 2.036, -5.658], [0.0, 6.004, -5.663], [-2.001, 10.006, -4.245], [-6.004, 10.006, -4.245], [2.001, 6.004, -4.245], [-2.001, 6.004, -4.245], [-6.004, 14.008, -4.245], [2.001, 2.001, -4.245], [-6.004, 8.005, -2.83], [-6.004, 12.007, -2.83], [-2.001, 4.002, -2.83], [-2.001, 8.005, -2.83], [-10.006, 12.007, -2.83], [2.001, 4.002, -2.83], [0.0, 8.005, -1.415], [-4.002, 8.005, -1.415], [4.002, 4.002, -1.415], [0.0, 4.002, -1.415], [-4.002, 12.007, -1.415], [-8.005, 12.007, -1.415], [-4.002, 6.004, 0.0], [-4.002, 10.006, 0.0], [0.0, 2.001, 0.0], [0.0, 6.004, 0.0], [-8.005, 10.006, 0.0], [-8.005, 14.008, 0.0], [2.001, 6.004, 1.415], [-2.001, 6.004, 1.415], [-6.004, 14.008, 1.415], [2.001, 2.001, 1.415], [-2.001, 10.006, 1.415], [-6.004, 10.006, 1.415], [-2.001, 4.002, 2.83], [-2.001, 8.005, 2.83], [-10.006, 12.007, 2.83], [2.001, 4.002, 2.83], [-6.004, 8.005, 2.83], [-6.004, 12.007, 2.83], [4.002, 4.002, 4.245], [0.0, 4.002, 4.245], [-4.002, 12.007, 4.245], [-8.005, 12.007, 4.245], [0.0, 8.005, 4.245], [-4.002, 8.005, 4.245], [-0.001, 1.999, 5.7], [-0.026, 5.973, 5.676], [-7.967, 10.02, 5.647], [-7.993, 14.036, 5.681], [-4.048, 5.993, 5.651], [-3.984, 10.001, 5.649], [-2.07, 5.945, 7.042], [-5.962, 10.015, 7.044], [1.981, 5.961, 7.098], [-9.958, 10.092, 7.053], [-2.024, 9.985, 7.088], [2.015, 2.051, 7.142], [-5.852, 12.073, 8.398], [-2.097, 7.921, 8.466], [-2.192, 3.943, 8.478], [-5.991, 8.016, 8.49], [-9.922, 12.061, 8.52], [1.978, 4.013, 8.63], [-7.822, 12.047, 9.673], [-0.169, 4.013, 9.735], [-7.967, 8.109, 9.91], [-0.191, 7.847, 9.92], [-4.037, 7.946, 9.924], [0.168, 2.068, 11.118], [-3.951, 10.046, 11.199], [-7.605, 14.127, 11.234], [-7.75, 10.226, 11.341], [-4.236, 5.775, 11.363], [-0.555, 5.8, 11.405], [-9.776, 12.248, 11.488], [2.285, 3.38, 11.156], [-0.21, 0.255, 13.191], [0.662, 3.93, 13.195], [-6.097, 6.481, 13.3], [-5.684, 9.844, 13.323], [-2.586, 5.343, 13.58], [-0.639, 7.376, 13.668], [-6.919, 13.128, 13.747], [-8.788, 11.041, 13.925], [-1.919, 2.53, 14.039], [-3.489, 8.012, 14.089], [-9.7, 13.752, 14.096], [-8.142, 8.275, 14.155], [-4.814, 5.429, 15.575], [-0.535, 5.11, 15.528], [-11.073, 11.271, 15.612], [-6.608, 10.99, 15.683], [2.198, 4.168, 15.802], [-5.793, 8.168, 15.883], [-3.748, 10.128, 15.952], [0.185, 2.185, 15.927], [-9.159, 9.526, 16.683], [-3.01, 3.576, 16.617], [-2.336, 6.946, 16.646], [-8.578, 12.738, 16.63], [-7.488, 7.873, 18.204], [-1.515, 1.841, 18.179], [-6.141, 10.522, 18.269], [-0.218, 4.545, 18.157], [-5.43, 5.761, 18.184], [-11.422, 11.804, 18.225], [-4.095, 8.431, 18.215], [1.904, 2.483, 18.176], [-8.483, 12.83, 19.804], [-2.444, 6.814, 19.796], [-9.112, 9.49, 19.837], [-3.128, 3.495, 19.782], [-3.804, 10.172, 20.478], [2.218, 4.151, 20.467], [-5.803, 8.171, 20.496], [0.211, 2.149, 20.461], [-6.597, 10.969, 20.878], [-0.575, 4.949, 20.815], [-11.005, 11.361, 20.856], [-5.0, 5.365, 20.825], [-9.598, 13.96, 22.259], [-3.576, 7.956, 22.241], [-8.005, 8.356, 22.283], [-1.995, 2.359, 22.235], [-8.804, 11.162, 22.64], [-2.786, 5.156, 22.597], [-6.802, 13.17, 22.65], [-0.783, 7.154, 22.612], [-0.126, 0.499, 23.307], [-6.103, 6.491, 23.278], [-5.459, 9.802, 23.322], [0.525, 3.832, 23.275], [-10.508, 10.869, 24.92], [-4.47, 4.873, 24.893], [-9.188, 13.54, 24.901], [-3.159, 7.556, 24.872], [-8.424, 8.801, 24.915], [-2.433, 2.762, 24.866], [-7.094, 11.464, 24.917], [-1.115, 5.446, 24.897], [0.607, 3.86, 26.412], [-5.614, 9.684, 26.469], [0.023, 0.641, 26.468], [-6.174, 6.468, 26.42]]}, "structure_relaxed_in_r2scan": {"lattice_angstrom": [[4.002, 4.002, 0.0], [-12.007, 12.007, 0.0], [3.201, -6.853, 43.137]], "species": ["Ti", "Ti", "Ti", "Ti", "Sn", "Sn", "Sn", "Sn", "Sn", "Sn", "Sn", "Sn", "Ti", "Ti", "Ti", "Ti", "Ti", "Ti", "Ti", "Ti", "Te", "Te", "Te", "Te", "Te", "Te", "Be", "Be", "Be", "Be", "Be", "Be", "Te", "Te", "Te", "Te", "Te", "Te", "Be", "Be", "Be", "Be", "Be", "Be", "Te", "Te", "Te", "Te", "Te", "Te", "Be", "Be", "Be", "Be", "Be", "Be", "Te", "Te", "Te", "Te", "Te", "Te", "Be", "Be", "Be", "Be", "Be", "Be", "Te", "Te", "Te", "Te", "Te", "Te", "Be", "Be", "Be", "Be", "Be", "Be", "Te", "Te", "Te", "Te", "Te", "Te", "Be", "Be", "Be", "Be", "Be", "Be", "Te", "Te", "Te", "Te", "Te", "Te", "Be", "Be", "Be", "Be", "Be", "Be", "Te", "Te", "Te", "Te", "Te", "Te", "Be", "Be", "Be", "Be", "Be", "Te", "Te", "Te", "Te", "Te", "Te", "Ti", "Be", "Ti", "Ti", "Ti", "Ti", "Ti", "Ti", "Ti", "Ti", "Sn", "Sn", "Sn", "Sn", "Sn", "Sn", "Sn", "Sn", "Ti", "Ti", "Ti", "Ti", "Ti", "Ti", "Ti", "Ti", "Sn", "Sn", "Ti", "Ti", "Ti", "Ti", "Sn", "Sn", "Ti", "Ti", "Ti", "Ti", "Ti", "Ti", "Ti", "Ti", "Sn", "Sn", "Sn", "Sn", "Sn", "Sn", "Sn", "Sn", "Ti", "Ti", "Ti", "Ti", "Ti", "Ti", "Ti", "Ti", "Sn", "Sn", "Ti", "Ti", "Ti", "Ti", "Sn", "Sn", "Ti", "Ti", "Ti", "Ti"], "cartesian_positions_angstrom": [[0.008, 6.005, -15.902], [-7.994, 10.014, -15.912], [-1.993, 4.005, -15.853], [-5.993, 12.016, -15.841], [-5.105, 9.224, -15.671], [-6.877, 14.811, -15.671], [0.71, 3.025, -15.625], [-4.698, 4.982, -15.626], [-7.608, 7.819, -14.196], [-2.164, 6.377, -14.159], [-8.38, 12.206, -14.192], [2.179, 5.638, -14.157], [-9.117, 14.886, -13.844], [-2.868, 9.141, -13.836], [0.84, 0.795, -13.612], [-4.823, 7.223, -13.618], [-6.318, 10.289, -13.391], [-5.67, 13.741, -13.393], [-0.27, 4.273, -13.326], [-3.718, 3.74, -13.326], [-4.225, 9.515, -11.46], [-7.769, 14.511, -11.462], [0.192, 2.303, -11.34], [-4.187, 5.711, -11.343], [0.005, 6.008, -11.186], [-8.0, 9.993, -11.18], [-1.897, 2.041, -9.912], [2.157, 2.176, -9.938], [-2.148, 9.839, -9.937], [-2.097, 5.97, -9.914], [-9.969, 10.126, -9.849], [-6.029, 9.891, -9.848], [-6.002, 12.009, -8.537], [-9.935, 12.137, -8.5], [-6.068, 7.88, -8.498], [-1.999, 4.005, -8.479], [-2.092, 7.931, -8.462], [2.097, 4.082, -8.462], [-4.038, 11.99, -7.072], [-0.026, 7.982, -7.086], [0.03, 4.028, -7.086], [-7.965, 12.027, -7.071], [-11.934, 12.065, -7.056], [-4.07, 7.95, -7.054], [-8.005, 10.007, -5.672], [-7.979, 14.034, -5.666], [-4.018, 5.969, -5.65], [-4.027, 9.983, -5.666], [0.016, 2.038, -5.651], [0.0, 6.005, -5.659], [-2.001, 10.006, -4.245], [-6.004, 10.006, -4.245], [2.001, 6.004, -4.245], [-2.001, 6.004, -4.245], [-6.004, 14.008, -4.245], [2.001, 2.001, -4.245], [-6.004, 8.005, -2.83], [-6.004, 12.007, -2.83], [-2.001, 4.002, -2.83], [-2.001, 8.005, -2.83], [-10.006, 12.007, -2.83], [2.001, 4.002, -2.83], [0.0, 8.005, -1.415], [-4.002, 8.005, -1.415], [4.002, 4.002, -1.415], [0.0, 4.002, -1.415], [-4.002, 12.007, -1.415], [-8.005, 12.007, -1.415], [-4.002, 6.004, 0.0], [-4.002, 10.006, 0.0], [0.0, 2.001, 0.0], [0.0, 6.004, 0.0], [-8.005, 10.006, 0.0], [-8.005, 14.008, 0.0], [2.001, 6.004, 1.415], [-2.001, 6.004, 1.415], [-6.004, 14.008, 1.415], [2.001, 2.001, 1.415], [-2.001, 10.006, 1.415], [-6.004, 10.006, 1.415], [-2.001, 4.002, 2.83], [-2.001, 8.005, 2.83], [-10.006, 12.007, 2.83], [2.001, 4.002, 2.83], [-6.004, 8.005, 2.83], [-6.004, 12.007, 2.83], [4.002, 4.002, 4.245], [0.0, 4.002, 4.245], [-4.002, 12.007, 4.245], [-8.005, 12.007, 4.245], [0.0, 8.005, 4.245], [-4.002, 8.005, 4.245], [-0.001, 1.999, 5.692], [-0.025, 5.975, 5.664], [-7.966, 10.021, 5.642], [-7.994, 14.04, 5.678], [-4.041, 5.996, 5.641], [-3.989, 10.004, 5.641], [-2.063, 5.948, 7.039], [-5.961, 10.028, 7.052], [1.975, 5.963, 7.094], [-9.95, 10.092, 7.055], [-2.023, 9.997, 7.08], [2.015, 2.047, 7.142], [-5.861, 12.081, 8.414], [-2.084, 7.932, 8.442], [-2.194, 3.948, 8.467], [-5.989, 8.028, 8.478], [-9.914, 12.06, 8.51], [1.95, 4.022, 8.612], [-7.832, 12.073, 9.699], [-0.184, 3.983, 9.733], [-7.952, 8.126, 9.91], [-0.187, 7.86, 9.914], [-4.023, 7.937, 9.896], [0.175, 2.034, 11.111], [-3.936, 10.036, 11.168], [-7.559, 14.157, 11.226], [-7.726, 10.254, 11.396], [-4.237, 5.816, 11.339], [-0.493, 5.811, 11.387], [-9.712, 12.288, 11.542], [2.306, 3.46, 11.176], [-0.168, 0.233, 13.197], [0.635, 3.897, 13.192], [-6.142, 6.379, 13.3], [-5.587, 9.885, 13.341], [-2.591, 5.316, 13.548], [-0.65, 7.326, 13.68], [-6.939, 13.094, 13.71], [-8.82, 11.057, 13.956], [-1.923, 2.523, 14.042], [-3.459, 7.947, 14.124], [-9.694, 13.783, 14.135], [-8.154, 8.294, 14.13], [-4.822, 5.418, 15.573], [-0.542, 5.07, 15.521], [-11.103, 11.264, 15.626], [-6.589, 10.992, 15.676], [2.19, 4.199, 15.828], [-5.809, 8.158, 15.837], [-3.757, 10.117, 15.881], [0.181, 2.187, 15.921], [-9.134, 9.542, 16.65], [-3.042, 3.554, 16.623], [-2.315, 6.914, 16.663], [-8.612, 12.67, 16.639], [-7.504, 7.849, 18.175], [-1.515, 1.849, 18.193], [-6.165, 10.498, 18.278], [-0.216, 4.54, 18.159], [-5.449, 5.736, 18.191], [-11.403, 11.836, 18.244], [-4.108, 8.42, 18.184], [1.925, 2.49, 18.174], [-8.489, 12.805, 19.811], [-2.42, 6.829, 19.795], [-9.125, 9.5, 19.818], [-3.128, 3.532, 19.787], [-3.81, 10.162, 20.445], [2.225, 4.151, 20.465], [-5.816, 8.172, 20.466], [0.226, 2.148, 20.452], [-6.602, 10.962, 20.891], [-0.57, 4.954, 20.825], [-11.003, 11.356, 20.873], [-5.0, 5.381, 20.839], [-9.589, 13.959, 22.251], [-3.582, 7.96, 22.22], [-8.018, 8.352, 22.256], [-1.99, 2.37, 22.216], [-8.806, 11.16, 22.661], [-2.784, 5.163, 22.612], [-6.801, 13.164, 22.66], [-0.785, 7.165, 22.617], [-0.12, 0.518, 23.302], [-6.108, 6.509, 23.278], [-5.489, 9.77, 23.314], [0.544, 3.831, 23.268], [-10.508, 10.849, 24.931], [-4.468, 4.865, 24.904], [-9.209, 13.519, 24.893], [-3.149, 7.551, 24.854], [-8.394, 8.808, 24.897], [-2.426, 2.77, 24.85], [-7.094, 11.476, 24.929], [-1.106, 5.459, 24.904], [0.616, 3.841, 26.383], [-5.62, 9.656, 26.436], [0.019, 0.654, 26.435], [-6.187, 6.486, 26.385]]}}], "notes_on_the_results": {"notes": ["in cell 1 the two interfaces together are rich in the semiconductor's anions, as the search could choose among a face's endings and add atoms; a real contact with fewer to draw on could have another barrier", "the chemical potentials given are in the middle of the range that the two crystals allow; the search could add or remove atoms at those, as if from a reservoir, and the interface energy includes what that gained; had the two crystals been their only source, with pure elements left over, the same cells would give about 0.9 J/m², or less if those elements reacted in turn"]}, "run_times": ["structure search with the learned potential PET-MAD (191 atoms): 1,003 s on 16 vCPUs (AMD EPYC).", "r²SCAN relaxation in our DFT code (191 atoms): 150 s on 60 vCPUs (AMD EPYC).", "r²SCAN single point in our DFT code (191 atoms): 390 s on 60 vCPUs (AMD EPYC)."]}